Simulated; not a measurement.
{"material": "amorphous SiO₂/largely crystalline HfO₂ with an oxide layer of 50% Be and 50% Mg, at 10.9×10¹⁴ cations/cm²", "family": "thinner and thicker dipole layers between amorphous silica and largely crystalline hafnia", "design": {"dopant": "Be", "codopant": "Mg", "share": 50, "cations": 12}, "added_cations_1e14_per_cm2": {"Be": 5.44, "Mg": 5.44}, "method": "Learned potentials made this structure. NEP89 quenched the two films, and PET-MAD relaxed them, and then, with every mass set to 25 u, melted the middle of the stack at 5000 K, held it at 3200 K for 4.5 ps, cooled it to 1400 K in 9 ps and then to 100 K, and relaxed it. r²SCAN at 500 eV (PAW, Γ point, dipole correction) then relaxed it for up to 12 steps, towards 0.12 eV/Å. Atoms tagged 0 stayed where the potentials put them, and those tagged 2 moved as one body. The undoped stacks' and crystalline oxides' values were calculated beforehand in the DFT code, with the same PAW files. A threshold shift is the vacuum step of a blank, which is the same stack with a layer of HfO₂, less this stack's. The blank's layer has as many cations as this one. What HSE06 adds to the blank is taken from a blank with eight. No cell was tested for whether bonds still join the silica to the hafnia.", "check_against_measurements": "At this dose the method failed its check. With La, Al and Y, mean shifts from the blank were 0.37 V off, where predicting no shift gives 0.29, though the three came out in the measured order. From the stack with no layer, which wasn't the check's zero, they were 0.20 V off. The measured values were interpolated or scaled from other doses, and the other elements and quantities are unchecked at this one. No measured shift was compared for Be. Measured with Mg alone, in other stacks: −0.2 V (Ritzenthaler et al., ICICDT 2015) and −0.5 V (Sato et al., VLSI Symposium 2008), both at unknown doses.", "limits": "There is no silicon channel, gate metal or fixed charge, and the layer was put at the interface by hand. The potentials have no explicit long-range electrostatics. PET-MAD's energies favour large dipoles more than r²SCAN's do, so it probably exaggerates differences between layers. The slab's free faces can set its gap. The melt's height is fixed by an assumed volume for each oxide, which the added thickness mostly repeats.", "note": "This is one small glass. Its step scatters from glass to glass by 0.6 to 1.2 V, depending on the layer, so only the mean of many is a prediction. A state's shares are as the DFT code divides it among the atoms, and another division would give other shares.", "zero_of_the_shifts": "The blank only adds HfO₂ to HfO₂, which should shift nothing, yet its vacuum step lies 0.41 ± 0.05 V from that of the stack with no layer, for an unknown cause. So the zero of these shifts is unsure by about that much, and those from the blank were mostly more negative than the measured ones. This layer's mean shift is negative from the blank and positive from the stack with no layer, so the calculation doesn't show which way it moves a threshold.", "threshold_shift_of_all_cells_V": {"mean": -0.399, "standard_error": 0.084, "cells": 128, "mean_from_the_stack_with_no_layer": 0.011}, "r2SCAN": {"vacuum_step_hafnia_less_silica_eV": -1.834, "slab_gap_eV": 3.982, "highest_filled_state_shares": {"Si": 0.03, "O": 0.93, "Hf": 0.0, "Be": 0.04, "Mg": 0.0}, "lowest_empty_state_shares": {"Si": 0.0, "O": 0.4, "Hf": 0.6, "Be": 0.0, "Mg": 0.0}, "threshold_shift_V": 0.22, "largest_force_left_eV_per_angstrom": 0.551, "dopants": {"Be": {"effective_coordination_number": 2.91, "oxygen_bond_angstrom": 1.562, "share_of_its_oxygens_on_Si": 0.56, "share_of_its_oxygens_on_Hf": 0.38}, "Mg": {"effective_coordination_number": 4.15, "oxygen_bond_angstrom": 2.028, "share_of_its_oxygens_on_Si": 0.5, "share_of_its_oxygens_on_Hf": 0.55}}, "Si_O_Si_bridges": 41, "oxygens_on_one_Si": 15, "O_O_bonds": 0}, "structure_from_the_learned_potentials": {"cell_angstrom": [10.5, 10.5, 28.0], "elements": "Si O Si O O Si Si O Si O O O O Si O Si O O O O Si O Si O O Si Si Si O O O O Si O O Si O O O Si O O O Si O Si O O O O O O O Si Si O O O O O O O Si Si Si O Si O O Si O O Hf Hf Hf Hf Hf O O O Hf Hf O Hf Hf O O O O O O Hf O O O O O O Hf Hf O Hf O O O O O O Hf O O O Hf O Hf O Hf Hf O O O O O Hf O Hf O O O O O Hf Hf O Hf Hf O O O O O O O O Be O O O Be Mg Mg O O O Be O Mg Mg O O O Mg Be Be O Mg O Be", "tags": "111100101001000000000101111000010101001010100010101100110001111111110011222122222111221121121212111112121112121222121121221212121221122121112122111111111111111111111111", "positions_angstrom": [[7.199, 4.802, 8.872], [7.328, 4.59, 12.0], [2.406, 1.45, 13.471], [0.52, 7.501, 12.493], [0.617, 8.298, 5.59], [5.634, 7.336, 8.27], [5.008, 3.247, 13.853], [6.863, 6.361, 8.72], [8.848, 8.288, 14.981], [8.092, 10.269, 7.666], [0.619, 5.64, 5.725], [4.945, 7.984, 9.527], [3.835, 1.949, 5.099], [0.667, 4.243, 6.555], [4.625, 6.351, 7.444], [8.202, 0.136, 6.071], [4.425, 3.103, 7.341], [7.179, 9.641, 5.259], [0.771, 4.534, 8.154], [8.822, 2.155, 8.3], [4.677, 1.736, 8.179], [3.708, 7.817, 11.826], [8.435, 2.931, 6.933], [2.36, 10.262, 9.758], [9.947, 4.134, 11.913], [3.49, 6.285, 11.259], [5.871, 4.366, 11.309], [1.352, 7.004, 6.185], [7.817, 1.752, 5.948], [5.42, 7.312, 5.098], [9.778, 3.491, 6.233], [10.415, 0.468, 10.14], [3.579, 0.453, 5.742], [6.423, 2.409, 17.361], [2.006, 3.444, 6.123], [3.337, 0.712, 10.63], [9.753, 10.49, 5.591], [1.272, 7.04, 7.819], [3.6, 5.794, 16.328], [5.799, 8.831, 5.664], [4.478, 10.318, 11.309], [2.869, 7.014, 5.637], [3.592, 2.424, 14.074], [7.788, 0.97, 8.714], [6.238, 1.427, 8.503], [0.658, 9.84, 6.087], [6.106, 3.964, 9.752], [2.009, 0.063, 5.533], [0.286, 6.155, 10.3], [0.725, 9.852, 7.696], [7.854, 0.53, 10.26], [9.027, 8.952, 11.446], [3.978, 0.544, 7.32], [3.627, 3.347, 5.945], [10.143, 7.6, 11.096], [2.691, 5.433, 12.385], [5.976, 8.555, 7.257], [4.214, 4.76, 5.346], [7.401, 4.099, 7.456], [5.007, 5.702, 11.256], [0.403, 8.496, 9.936], [3.915, 1.831, 9.617], [8.727, 5.0, 11.273], [1.29, 5.912, 9.017], [9.138, 0.048, 11.113], [4.847, 4.745, 14.481], [0.871, 9.887, 9.309], [8.782, 6.639, 11.52], [4.566, 9.791, 5.181], [4.319, 6.324, 5.841], [9.324, 0.916, 12.442], [2.735, 5.959, 9.807], [6.861, 4.253, 21.37], [9.448, 2.5, 22.469], [4.198, 9.502, 22.462], [10.21, 4.899, 15.855], [9.45, 9.5, 22.466], [8.301, 0.754, 22.894], [5.452, 6.001, 20.886], [2.73, 6.002, 21.081], [1.614, 4.253, 21.373], [5.097, 5.942, 18.776], [1.158, 4.271, 19.217], [0.208, 2.401, 18.65], [9.447, 5.999, 22.468], [5.492, 4.256, 22.845], [8.77, 2.638, 18.336], [3.995, 4.245, 18.595], [0.241, 7.755, 22.835], [1.493, 7.7, 19.293], [5.928, 10.318, 16.947], [1.614, 7.754, 21.365], [5.381, 10.291, 13.792], [8.3, 4.253, 22.897], [0.892, 1.879, 13.793], [0.241, 4.248, 22.843], [8.366, 3.897, 15.64], [1.358, 0.833, 19.245], [2.758, 7.797, 16.608], [4.592, 0.422, 15.456], [4.157, 7.735, 18.305], [6.863, 7.748, 21.367], [4.05, 0.503, 19.055], [2.727, 2.505, 21.085], [6.816, 0.447, 19.221], [0.668, 3.351, 16.892], [9.671, 0.353, 18.012], [0.203, 2.495, 20.887], [4.722, 2.272, 18.478], [7.982, 5.999, 21.075], [6.663, 7.67, 19.025], [5.448, 2.511, 20.886], [6.864, 0.753, 21.367], [2.727, 9.504, 21.074], [0.496, 9.54, 18.7], [5.49, 0.754, 22.834], [7.803, 0.733, 17.378], [5.264, 9.554, 18.757], [8.301, 7.746, 22.894], [7.854, 8.19, 13.778], [7.977, 2.505, 21.08], [3.051, 7.757, 22.892], [6.153, 2.422, 14.621], [4.198, 2.504, 22.471], [1.133, 6.046, 17.04], [1.612, 0.753, 21.367], [4.055, 8.988, 15.762], [3.051, 0.751, 22.893], [1.489, 9.19, 17.08], [0.2, 9.504, 20.881], [5.492, 7.753, 22.838], [8.03, 7.322, 17.536], [0.261, 6.187, 18.847], [3.05, 4.256, 22.902], [4.199, 6.004, 22.471], [7.567, 4.02, 17.583], [5.45, 9.499, 20.878], [6.218, 5.738, 16.949], [8.173, 8.97, 16.375], [9.535, 7.918, 18.624], [0.207, 5.998, 20.888], [9.034, 5.477, 17.885], [0.241, 0.748, 22.841], [7.974, 9.5, 21.085], [4.956, 8.522, 10.932], [2.772, 0.038, 14.134], [2.4, 1.482, 11.794], [9.136, 6.8, 15.676], [7.635, 2.553, 15.091], [9.9, 0.606, 14.344], [2.816, 5.604, 14.339], [3.851, 1.943, 16.777], [10.242, 9.067, 14.571], [2.186, 7.59, 14.558], [7.657, 8.258, 12.268], [8.587, 4.687, 9.695], [0.143, 2.318, 12.0], [2.394, 4.409, 17.4], [8.407, 1.271, 15.496], [5.173, 3.243, 12.238], [6.314, 8.783, 11.756], [0.785, 5.48, 12.432], [5.026, 5.402, 15.876], [0.842, 8.088, 13.894], [6.609, 4.531, 19.258], [3.624, 8.794, 13.635], [0.876, 5.015, 14.364], [5.648, 10.035, 12.334]]}, "structure_after_r2SCAN": {"cell_angstrom": [10.5, 10.5, 28.0], "elements": "Si O Si O O Si Si O Si O O O O Si O Si O O O O Si O Si O O Si Si Si O O O O Si O O Si O O O Si O O O Si O Si O O O O O O O Si Si O O O O O O O Si Si Si O Si O O Si O O Hf Hf Hf Hf Hf O O O Hf Hf O Hf Hf O O O O O O Hf O O O O O O Hf Hf O Hf O O O O O O Hf O O O Hf O Hf O Hf Hf O O O O O Hf O Hf O O O O O Hf Hf O Hf Hf O O O O O O O O Be O O O Be Mg Mg O O O Be O Mg Mg O O O Mg Be Be O Mg O Be", "tags": "111100101001000000000101111000010101001010100010101100110001111111110011222122222111221121121212111112121112121222121121221212121221122121112122111111111111111111111111", "positions_angstrom": [[7.164, 4.796, 8.86], [7.236, 4.461, 11.982], [2.304, 1.225, 13.403], [0.53, 7.381, 12.465], [0.617, 8.298, 5.59], [5.634, 7.336, 8.27], [4.953, 2.978, 13.641], [6.863, 6.361, 8.72], [8.818, 8.01, 14.848], [8.092, 10.269, 7.666], [0.619, 5.64, 5.725], [4.921, 7.982, 9.506], [3.835, 1.949, 5.099], [0.667, 4.243, 6.555], [4.625, 6.351, 7.444], [8.202, 0.136, 6.071], [4.425, 3.103, 7.341], [7.179, 9.641, 5.259], [0.771, 4.534, 8.154], [8.822, 2.155, 8.3], [4.677, 1.736, 8.179], [3.641, 7.763, 11.733], [8.435, 2.931, 6.933], [2.37, 10.141, 9.744], [9.867, 4.045, 11.9], [3.483, 6.228, 11.188], [5.79, 4.299, 11.242], [1.352, 7.004, 6.185], [7.817, 1.752, 5.948], [5.42, 7.312, 5.098], [9.778, 3.491, 6.233], [10.401, 0.369, 10.134], [3.579, 0.453, 5.742], [6.271, 2.063, 16.942], [2.006, 3.444, 6.123], [3.324, 0.621, 10.602], [9.753, 10.49, 5.591], [1.272, 7.04, 7.819], [3.67, 5.558, 16.325], [5.799, 8.831, 5.664], [4.448, 10.272, 11.365], [2.869, 7.014, 5.637], [3.612, 2.052, 13.962], [7.788, 0.97, 8.714], [6.238, 1.427, 8.503], [0.658, 9.84, 6.087], [6.034, 3.956, 9.682], [2.009, 0.063, 5.533], [0.292, 6.08, 10.284], [0.725, 9.852, 7.696], [7.848, 0.496, 10.246], [8.988, 8.856, 11.412], [3.978, 0.544, 7.32], [3.627, 3.347, 5.945], [10.118, 7.514, 11.085], [2.687, 5.352, 12.287], [5.976, 8.555, 7.257], [4.214, 4.76, 5.346], [7.401, 4.099, 7.456], [5.014, 5.688, 11.241], [0.376, 8.411, 9.917], [3.89, 1.763, 9.612], [8.64, 4.91, 11.283], [1.291, 5.895, 8.991], [9.11, -0.046, 11.084], [4.708, 4.421, 14.369], [0.866, 9.805, 9.303], [8.757, 6.54, 11.51], [4.566, 9.791, 5.181], [4.319, 6.324, 5.841], [9.294, 0.8, 12.424], [2.75, 5.909, 9.735], [6.734, 3.816, 21.047], [9.321, 2.062, 22.145], [4.071, 9.065, 22.138], [10.186, 4.52, 15.585], [9.324, 9.062, 22.143], [8.174, 0.316, 22.571], [5.325, 5.563, 20.562], [2.603, 5.564, 20.758], [1.487, 3.815, 21.049], [4.942, 5.553, 18.458], [1.037, 3.794, 18.925], [0.056, 1.939, 18.354], [9.32, 5.561, 22.145], [5.365, 3.818, 22.522], [8.626, 2.272, 18.042], [3.879, 3.877, 18.501], [0.115, 7.317, 22.511], [1.414, 7.265, 18.906], [5.837, 10.009, 16.653], [1.488, 7.316, 21.042], [5.022, 9.846, 13.906], [8.173, 3.815, 22.573], [0.841, 1.77, 13.753], [0.114, 3.811, 22.519], [8.344, 3.557, 15.309], [1.215, 0.356, 18.926], [2.494, 7.415, 16.754], [4.269, 0.208, 15.532], [3.98, 7.337, 18.323], [6.736, 7.31, 21.043], [3.972, 0.258, 18.806], [2.6, 2.067, 20.761], [6.628, 0.162, 18.922], [0.537, 2.896, 16.599], [9.486, 0.014, 17.807], [0.076, 2.057, 20.563], [4.796, 2.008, 18.388], [7.855, 5.561, 20.751], [6.527, 7.265, 18.735], [5.322, 2.073, 20.562], [6.738, 0.315, 21.043], [2.6, 9.066, 20.75], [0.204, 9.109, 18.426], [5.364, 0.317, 22.51], [7.648, 0.395, 17.083], [5.005, 9.211, 18.38], [8.174, 7.308, 22.571], [7.756, 7.969, 13.7], [7.85, 2.067, 20.757], [2.924, 7.319, 22.568], [6.213, 2.18, 14.188], [4.071, 2.067, 22.148], [1.094, 5.596, 16.771], [1.485, 0.315, 21.044], [3.638, 9.047, 16.41], [2.924, 0.314, 22.569], [0.961, 8.641, 16.728], [0.073, 9.066, 20.558], [5.365, 7.316, 22.514], [7.93, 6.92, 17.312], [0.175, 5.688, 18.539], [2.924, 3.818, 22.578], [4.073, 5.566, 22.147], [7.477, 3.635, 17.221], [5.323, 9.061, 20.555], [6.225, 5.409, 16.689], [8.118, 8.626, 16.261], [9.384, 7.412, 18.509], [0.08, 5.56, 20.564], [8.96, 5.057, 17.578], [0.114, 0.31, 22.517], [7.847, 9.062, 20.761], [4.936, 8.479, 10.909], [2.482, -0.208, 14.123], [2.326, 1.336, 11.748], [9.138, 6.494, 15.45], [7.648, 2.23, 14.734], [9.942, 0.353, 14.262], [2.793, 5.435, 14.234], [3.6, 1.904, 16.704], [10.169, 8.843, 14.449], [2.211, 7.383, 14.576], [7.616, 8.14, 12.203], [8.529, 4.63, 9.703], [0.054, 2.237, 12.009], [2.465, 3.571, 17.083], [8.349, 0.949, 15.251], [4.982, 3.138, 12.032], [6.272, 8.715, 11.754], [0.783, 5.366, 12.285], [4.997, 5.128, 15.693], [0.834, 7.9, 13.899], [6.453, 3.984, 18.918], [3.416, 8.641, 13.501], [0.925, 4.73, 14.164], [5.511, 9.828, 12.469]]}, "run_times": ["melt and quench of 2 cells with the learned potential PET-MAD, 64 runs (168 atoms): 2,767 to 6,503 s each on 4 vCPUs (AMD EPYC, Intel Xeon).", "r²SCAN relaxation, 128 runs (168 atoms): 121 to 727 s each on 16 vCPUs (AMD EPYC, Intel Xeon).", "HSE06 single point, 4 runs (168 atoms): 395 to 955 s each on 16 vCPUs (AMD EPYC, Intel Xeon)."]}